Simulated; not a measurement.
{"formula": "La3AuIn3Ge2", "space_group": "P-62m", "property": "Mössbauer parameters", "of": {"nucleus": "197Au"}, "method": {"name": "r²SCAN", "program": "dft", "known_error": "Those of linear gold(I) were 11 to 38% too small, and those of square-planar gold(III) up to 1.9 mm/s off, most of all where the measured one is near zero."}, "notes": ["Spin–orbit coupling is left out, which can move the gradients at and beside Au and In. In our tests it moved some heavy elements' by next to nothing, and Bi's in Bi₂Se₃ by over half.", "The line was fitted to shifts from −1.47 to +2.45 mm/s, so one outside that range may be further off."], "structure": {"cell": {"a": 7.651, "c": 4.531}, "sites": [["La", "3f", 0.4097, 0, 0], ["Au", "1a", 0, 0, 0], ["In", "3g", 0.7579, 0, 0.5], ["Ge", "2d", "1/3", "2/3", 0.5]], "relaxed_in": "r²SCAN", "starting_structure": "a calculated one from the Alexandria database"}, "values": {"sites": {"Au": {"isomer_shift_mm_per_s": null, "quadrupole_splitting_mm_per_s": -0.53, "Vzz_1e21_V_per_m2": -4.99, "asymmetry": 0, "Vzz_axis": "along c"}}}, "ground_state": {"method": "r²SCAN", "program": "dft", "energy_above_hull_meV_per_atom": 24, "magnetic_order": "none"}, "notes_on_the_results": {"notes": ["The parameters are for atoms at rest. Velocities are for the γ ray of 77.3 keV. The splitting has the sign of eQVzz, for the ground level's tabulated quadrupole moment Q of +547 mb (Stone, IAEA, INDC(NDS)-0833, 2021).", "At Au the isomer shift comes out as +3.65 mm/s.", "By Löwdin's projections in the DFT code, Au's d orbitals hold 9.56 electrons, and dxy + dx²−y² − (dxz + dyz)/2 − dz² is +0.01, with z along the axis of Vzz. These counts move charge from anions to cations, so they compare only between sites with like neighbours, and to about 0.03 electron. A positive imbalance makes Vzz more positive, but uneven p orbitals, which aren't counted, often outweigh it.", "The isomer shift is against a source in Pt, from the density at the nucleus by a straight line that is fitted to the measured shifts of 12 sites. It misses those by nearly a fifth of their range, so the shift isn't given as a value."]}, "run_times": {"this_property": ["r²SCAN single point with electric field gradients (9 atoms, 2,178 k-points): 2.2 min on 4 vCPUs (Intel Xeon).", "r²SCAN single point with electric field gradients on a coarser k-mesh as a check (9 atoms, 1,134 k-points): 41 s on 4 vCPUs (Intel Xeon).", "r²SCAN single point (9 atoms, 539 k-points): 38 s on 4 vCPUs (AMD EPYC).", "Together these used 14 vCPU-minutes."]}}